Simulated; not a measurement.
{"formula": "CuSbS3", "space_group": "R-3", "property": "surface energy and band edges", "of": {"face": "(0 0 0 1)", "termination": "3 S, with Cu at 0.14 Å beneath it as cut"}, "method": {"name": "r²SCAN+rVV10 on a slab, with HSE06 for the band edges that are marked so", "program": "dft", "known_error": "In our tests on ten faces, ionisation energies were on average 0.4 eV off in HSE06 and 0.8 in r²SCAN, and up to 1.1 and 1.7 too low (MgO), and seven faces' affinities 0.3 and 0.4 eV off on average, and up to 0.9 and 1.2; the surface energy is untested."}, "notes": ["Layers, chains or molecules can stay where the learned potential left them, with forces under the limit, so the outer atoms' moves are unsure.", "The cut breaks no bond between nearest neighbours.", "The slab is bare and stoichiometric. A learned potential (PET-OMat) chose its cut and starting positions, from which r²SCAN+rVV10 relaxed it, with its middle held. A reconstruction may have been missed.", "The values leave out spin–orbit coupling.", "The remaining notes are on the crystal's structure and ground state.", "r²SCAN+rVV10 puts Cu's and Ag's filled d levels too high, so such a compound's gap is typically 0.6 to 1.1 eV too narrow, and can close."], "values": {"surface_energy_J_per_m2": 0.18, "cleavage_energy_meV_per_A2": 22.2, "ionisation_energy_eV": 5.96, "electron_affinity_eV": 5.67, "ionisation_energy_hse06_eV": 6.35, "electron_affinity_hse06_eV": 5.48, "gap_at_face_eV": 0.29, "tensile_surface_stress_averaged_over_directions_N_per_m": 0.1, "outer_atoms_move_out_from_slab_middle_A": {"S": 0.0}}, "structure": {"cell": {"a": 6.282, "c": 18.16}, "sites": [["Cu", "6c", 0, 0, 0.0752], ["Sb", "6c", 0, 0, 0.3345], ["S", "18f", 0.0033, 0.3522, 0.9168]], "relaxed_in": "r²SCAN+rVV10", "starting_structure": "a calculated one from the Alexandria database", "slab": {"atoms": 40, "thickness_A": 24.2, "surface_cell": {"a": 6.28, "b": 6.28, "gamma": 120.0}}}, "ground_state": {"method": "r²SCAN+rVV10", "program": "dft", "energy_above_hull_meV_per_atom": 38, "magnetic_order": "none"}, "run_times": {"this_property": ["The learned potential PET-OMat, first guess at the structure, which DFT may not use (10 atoms): 12 s on 4 vCPUs (AMD EPYC).", "The learned potential PET-OMat, screening and relaxations of candidate slabs, 3 runs (at most 128 atoms): from 50 s (1 face) to 5.3 min (13 faces) on 16 vCPUs (AMD EPYC), summing to 7.5 min.", "r²SCAN+rVV10 relaxation in a fixed cell (30 atoms, 16 k-points, cell with vacuum, 5 steps): 41 s on 4 vCPUs (Intel Xeon 6975P-C).", "r²SCAN+rVV10 relaxation in a fixed cell, 5 runs (cell with vacuum): from 16 s (40 atoms, 16 k-points, 2 steps) to 1.7 min (60 atoms, 12 k-points, 7 steps) on 16 vCPUs (Intel Xeon), summing to 4.6 min.", "r²SCAN+rVV10 single point, 4 runs: from 24 s (10 atoms, 150 k-points) to 36 s (30 atoms, 25 k-points, cell with vacuum) on 4 vCPUs (Intel Xeon), summing to 2.0 min.", "r²SCAN+rVV10 single point, 8 runs: from 10 s (40 atoms, 25 k-points, cell with vacuum) to 62 s (50 atoms, 20 k-points, cell with vacuum) on 16 vCPUs (Intel Xeon), summing to 3.7 min.", "r²SCAN+rVV10 single point with band energies, 3 runs (cell with vacuum): from 22 s (40 atoms, 25 k-points, bands at 8 k-points) to 1.8 min (60 atoms, 12 k-points, bands at 17 k-points) on 16 vCPUs (Intel Xeon), summing to 3.7 min.", "r²SCAN+rVV10 single point with band energies, 2 runs (10 atoms, bands at 1 k-point): 12 s (81 k-points) and 12 s (98 k-points) on 4 vCPUs (Intel Xeon).", "HSE06 single point with band energies, 2 runs (10 atoms, 81 k-points): 17 s (bands at 3 k-points) and 29 s (bands at 2 k-points) on 16 vCPUs.", "HSE06 single point (10 atoms, 81 k-points): 33 s on 16 vCPUs (Intel Xeon).", "HSE06 single point, 3 runs (cell with vacuum): from 60 s (30 atoms, 9 k-points) to 2.6 min (40 atoms, 6 k-points) on 16 vCPUs (Intel Xeon), summing to 5.7 min.", "Together these used 7.3 vCPU-hours.", "These runs were for 3 cuts of its faces together."]}}